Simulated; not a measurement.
{"formula": "CaTiIr2Ga", "space_group": "I-4m2", "property": "relaxed structure and formation energy", "method": {"name": "r²SCAN", "program": "our DFT code", "known_error": "On alloys and other crystals with few anions or none in our tests, it missed measured formation enthalpies by 0.05 eV per atom and volumes by 1.5% on average. Its competing phases and elements may have used any of our builds. Put on one zero, their energies agreed within 0.13 meV per atom in nine of ten, but about one magnetic run in fifty ended in another state."}, "notes": ["A learned potential took the relaxation's first steps, and DFT finished it. No distortion of lower symmetry was looked for, except any that an order of spins or orbitals brings, so the crystal may be unstable against one.", "The values with spin–orbit coupling rest on a further run, with no atom moved. All the others leave it out. In our tests on six compounds, our DFT code and VASP differed by 0.01 eV per atom on average in the coupling's effect on the formation energy.", "The hull is built from a list of measured and predicted phases of these elements, in the same method. Most of those were relaxed by a learned potential and then loosely by DFT, which in a few left the potential's cell as it was.", "In our tests the cohesive energies of 22 transition metals missed by 0.4 eV per atom on average, and a compound carries its elements' errors in proportion.", "The states at the Fermi level are averaged over about 0.1 eV.", "Our list of phases has no other structure of this formula, so none was compared."], "values": {"formation_energy_eV_per_atom": -0.754, "energy_above_hull_meV_per_atom": 52, "cohesive_energy_eV_per_atom": 5.52, "band_gap_eV": 0.0, "states_at_fermi_level_per_eV_per_atom": 0.5, "unenhanced_sommerfeld_coefficient_mJ_per_K2_per_mol_of_atoms": 1.19, "density_g_per_cm3": 9.68, "volume_Å3_per_atom": 18.6, "magnetic_order": "none", "formation_energy_with_spin_orbit_eV_per_atom": -0.739, "band_gap_with_spin_orbit_eV": 0.0, "states_at_fermi_level_with_spin_orbit_per_eV_per_atom": 0.54, "dimensions_of_bonding": 3, "is_polar": false, "nearest_neighbours_Å": {"Ir–Ga": 2.54, "Ti–Ir": 2.54, "Ca–Ir": 3.16}, "neighbours": {"Ca": "8 Ir at 3.16 Å, 4 Ti at 3.45 Å and 4 Ga at 3.45 Å", "Ti": "4 Ir at 2.54 Å, 4 Ga at 2.89 Å and 4 Ca at 3.45 Å [distorted cuboctahedron]", "Ir": "2 Ti at 2.54 Å, 2 Ga at 2.54 Å, 1 Ir at 2.55 Å and 4 Ca at 3.16 Å", "Ga": "4 Ir at 2.54 Å, 4 Ti at 2.89 Å and 4 Ca at 3.45 Å [distorted cuboctahedron]"}, "lowest_mixture_of_other_formulas": [{"formula": "Ca3Ir2Ga3", "space_group": "Pnma", "share_of_atoms": 0.533, "formation_energy_eV_per_atom": -0.697, "structure_is_from": "the Materials Project"}, {"formula": "Ti3Ir4", "space_group": "P-1", "share_of_atoms": 0.467, "formation_energy_eV_per_atom": -0.93, "structure_is_by_analogy": true}], "energy_above_that_mixture_meV_per_atom": 52}, "structure": {"cell": {"a": 4.085, "c": 11.143}, "sites": [["Ca", "2a", 0, 0, 0], ["Ti", "2c", 0, 0.5, 0.25], ["Ir", "4e", 0, 0, 0.3858], ["Ga", "2d", 0, 0.5, 0.75]], "relaxed_in": "r²SCAN", "before_relaxation": {"source": "a calculated one from the Alexandria database", "space_group": "I-4m2", "cell": {"a": 4.116, "c": 11.225}, "sites": [["Ca", "2a", 0, 0, 0], ["Ti", "2c", 0, 0.5, 0.25], ["Ir", "4e", 0, 0, 0.3856], ["Ga", "2d", 0, 0.5, 0.75]]}}, "notes_on_the_results": {"notes": ["The formation energy is relative to fcc Ca, ω-Ti (lower in r²SCAN than its usual form), fcc Ir and α-Ga.", "No lower state came from starting with parallel or opposed spins."]}, "run_times": {"relaxation_and_ground_state": ["The learned potential PET-MAD, first guess at the structure, which DFT may not use (5 atoms): 13 s on 4 vCPUs (AMD EPYC).", "Our DFT code, r²SCAN single point, 10 runs: from 7 s (5 atoms, 400 k-points, light settings) to 29 s (10 atoms, 200 k-points, spin-polarised, light settings) on 4 vCPUs (AMD EPYC), summing to 2.0 min.", "Our DFT code, r²SCAN single point (10 atoms, 288 k-points, spin-polarised, light settings): 22 s on 16 vCPUs (AMD EPYC).", "Our DFT code, r²SCAN relaxation, 2 runs (5 atoms): 16 s (400 k-points, 6 steps) and 18 s (864 k-points, 4 steps) on 4 vCPUs (AMD EPYC).", "Our DFT code, r²SCAN single point with band energies (5 atoms, 512 k-points, bands at 187 k-points): 19 s on 4 vCPUs (AMD EPYC).", "Our DFT code, r²SCAN single point with density of states (5 atoms, 243 k-points, 1,944-point k-mesh for the density of states): 14 s on 4 vCPUs (AMD EPYC).", "Our DFT code, r²SCAN+SOC single point with density of states (5 atoms, 243 k-points, 1,944-point k-mesh for the density of states): 17 s on 16 vCPUs (AMD EPYC).", "Together these used 24 vCPU-minutes."]}}